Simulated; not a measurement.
{"formula": "Co3ZnIn2", "space_group": "P4/mmm", "property": "plasma frequency and Fermi velocity", "method": {"name": "r²SCAN", "program": "The DFT code and BoltzTraP2 26.3.1", "known_error": "In our tests on 28 metals, its plasma frequencies missed the measured ones by 13% in the median and were mostly too high, most of all in the magnets Fe and FeSn, at 1.7 and 2.6 times the measured."}, "notes": ["BoltzTraP2 interpolated the bands from 1398 irreducible k-points. The sums over the Fermi surface are at 300 K, without spin–orbit coupling, averaged over magnetic domains. The plasma frequency is Drude's, unscreened. All electrons are taken to have one mean free path λ, which isn't calculated. Correlations that make electrons heavier are left out.", "These are the figures of the magnetic order that is given, and can change much with that order.", "The remaining notes are on the crystal's structure and ground state.", "r²SCAN puts the magnetic metals Cr, Fe and Co too low in energy beside many of their compounds, so one that has been made can seem unstable, most of all where that element is among its competing phases.", "r²SCAN can give a metal moments that are too large, or that the real one lacks, and can choose the wrong order."], "caution": "The crystal's structure or ground state is in some doubt; see the notes after the results.", "values": {"plasma_frequency_eV": 3.09, "rms_fermi_velocity_1e5_m_per_s": 4.07, "resistivity_times_mean_free_path_1e-16_ohm_m2": 21.9, "lowest_plasma_frequency_eV": 2.66, "highest_plasma_frequency_eV": 3.29, "resistivity_times_mean_free_path_along_best_axis_1e-16_ohm_m2": 19.0, "resistivity_times_mean_free_path_along_worst_axis_1e-16_ohm_m2": 31.7}, "structure": {"cell": {"a": 3.087, "c": 8.976}, "sites": [["Co", "1a", 0, 0, 0], ["Co", "2g", 0, 0, 0.3512], ["Zn", "1d", 0.5, 0.5, 0.5], ["In", "2h", 0.5, 0.5, 0.1753]], "relaxed_in": "r²SCAN", "starting_structure": "a guess, made by putting other elements into a known structure and scaling its cell"}, "ground_state": {"method": "r²SCAN", "program": "dft", "energy_above_hull_meV_per_atom": 190, "magnetic_order": "antiferromagnetic"}, "notes_on_the_results": {"notes": ["The plasma frequency is 3.29 eV in the ab plane and 2.66 along c, with a root mean square of 3.09. On their own k-mesh, these sums have 0.32 states per eV and atom at the Fermi level.", "The resistivity times λ is 19.0 × 10⁻¹⁶ Ω m² in the ab plane and 31.7 along c, with a harmonic mean of 21.9.", "The remaining notes are on the crystal's structure and ground state.", "In its magnetic order, a distortion strains the crystal by up to 1.9%, which is averaged out in the structure that is given."]}, "run_times": {"this_property": ["r²SCAN single point with band energies, 9 runs (12 atoms, 528 k-points, spin-polarised): from 23 s (bands at 204 k-points) to 53 s (bands at 320 k-points) on 16 vCPUs (AMD EPYC), summing to 5.5 min.", "BoltzTraP2, band interpolation and Boltzmann transport, 4 runs (12 atoms, 16 bands): from 6 s (84 irreducible k-points) to 18 s (1,398 irreducible k-points) on 4 vCPUs (AMD EPYC), summing to 39 s.", "Together these used 91 vCPU-minutes."]}}